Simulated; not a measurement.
{"formula": "Ta2VC2", "space_group": "C2/m", "property": "electric field gradients and quadrupole couplings", "method": {"name": "r²SCAN", "program": "dft", "known_error": "In our tests on 74 crystals, 83 quadrupole couplings of various elements lay typically 10% from the measured ones, and within 25% four times in five, though small ones can be far off."}, "notes": ["The gradients are for atoms at rest. Vzz is the tensor's principal value of largest size. A coupling is the size of eQVzz/h, for the isotope's tabulated quadrupole moment Q (Stone, IAEA, INDC(NDS)-0833, 2021). A site's number counts its element's sites in the structure's order.", "Spin–orbit coupling is left out, which can move the gradients at and beside Ta. In our tests it moved some heavy elements' by next to nothing, and Bi's in Bi₂Se₃ by over half."], "caution": "Some of these results are doubtful; see the notes after them.", "values": {"sites": {"Ta1": {"Vzz_1e21_V_per_m2": 10.8, "asymmetry": 0.13, "isotope": "181Ta", "quadrupole_coupling_size_MHz": 825, "highest_NQR_line_MHz": 176}, "Ta2": {"Vzz_1e21_V_per_m2": 6.69, "asymmetry": 0.99, "isotope": "181Ta", "quadrupole_coupling_size_MHz": 513, "highest_NQR_line_MHz": 98.3}, "V": {"Vzz_1e21_V_per_m2": -7.61, "asymmetry": 0.38, "Vzz_axis": "towards a neighbouring C", "isotope": "51V", "quadrupole_coupling_size_MHz": 9.57, "highest_NQR_line_MHz": 2.02}, "C1": {"Vzz_1e21_V_per_m2": -0.82, "asymmetry": 0.54}, "C2": {"Vzz_1e21_V_per_m2": 0.77, "asymmetry": 0.93}}}, "structure": {"cell": {"a": 9.738, "b": 4.483, "c": 6.009, "beta": 113.35}, "sites": [["Ta", "4i", 0.0163, 0, 0.2637], ["Ta", "4i", 0.3275, 0, 0.9049], ["V", "4i", 0.3515, 0, 0.4006], ["C", "4i", 0.1681, 0, 0.0869], ["C", "4i", 0.4966, 0, 0.7443]], "relaxed_in": "r²SCAN", "starting_structure": "a calculated one from the Alexandria database"}, "ground_state": {"method": "r²SCAN", "program": "dft", "energy_above_hull_meV_per_atom": 43, "magnetic_order": "none"}, "notes_on_the_results": {"notes": ["By Löwdin's projections, V's d orbitals hold 3.87 electrons, and dxy + dx²−y² − (dxz + dyz)/2 − dz² is +0.05, with z along the axis of Vzz. These counts move charge from anions to cations, so they compare only between sites with like neighbours, and to about 0.03 electron. A positive imbalance makes Vzz more positive, but uneven p orbitals, which aren't counted, often outweigh it.", "At Ta1, Ta2, C1 and C2, a coarser mesh of k-points may change the gradient by up to a quarter, or by 0.04 × 10²¹ V/m² where it is small.", "Where the asymmetry is near 1, Vzz's sign and axis say little."]}, "run_times": {"this_property": ["r²SCAN single point with electric field gradients, 2 runs (10 atoms): 19 s (1,617 k-points) and 36 s (3,402 k-points) on 16 vCPUs (AMD EPYC).", "r²SCAN single point (10 atoms, 784 k-points): 18 s on 16 vCPUs (AMD EPYC).", "Together these used 19 vCPU-minutes."]}}